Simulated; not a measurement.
{"formula": "Rb3W2Cl9", "space_group": "P6_3/mmc", "property": "surface energy and band edges", "of": {"face": "(1 0 -1 0)", "termination": "half a plane of RbCl, with 2 Cl at 1.04 Å beneath it as cut"}, "method": {"name": "r²SCAN+U+rVV10 (U = 3 eV on W) on a slab, with HSE06 for the band edges that are marked so", "program": "dft", "known_error": "Magnets with a gap are untested, and on ten faces of other crystals ionisation energies were on average 0.8 eV too low in r²SCAN and 0.4 eV off in HSE06, and up to 1.7 and 1.1 too low. No slab in those tests had a U."}, "notes": ["The slab was started in the crystal's magnetic order, and no other was tried at the face.", "The moments are sizes, for each element's outermost atoms, however deep those lie. Each is within a sphere whose radius is about 0.4 of its atom's shortest bond, so a change in that bond at the face changes the value by that alone.", "The cut leaves half of one plane on each side, and a face that ends in a whole plane can have very different values.", "The cut breaks 16.2 Rb–Cl (3.51 to 3.76 Å) bonds per nm², for the two new faces together.", "With a U, the d or f electrons at a face may have several states, and no other was sought.", "The slab is bare and stoichiometric. A learned potential (PET-OMat) chose its cut and starting positions, from which r²SCAN+U+rVV10 relaxed it, with its middle held. A reconstruction may have been missed.", "The remaining notes are on the crystal's structure and ground state.", "The magnetic orders were compared without spin–orbit coupling, which is strong on W, and can change which is lowest.", "r²SCAN+U+rVV10 can choose the wrong magnetic order, or give one to a crystal that really has none."], "caution": "Some of these results are doubtful; see the notes after them.", "structure": {"cell": {"a": 7.056, "c": 17.546}, "sites": [["Rb", "2b", 0, 0, 0.25], ["Rb", "4f", "1/3", "2/3", 0.0697], ["W", "4f", "1/3", "2/3", 0.6651], ["Cl", "6h", 0.4993, 0.9986, 0.25], ["Cl", "12k", 0.1698, 0.3396, 0.5888]], "relaxed_in": "r²SCAN+U+rVV10 (U = 3 eV on W)", "starting_structure": "a calculated one from the Materials Cloud three-dimensional crystals database, as copied in the data set Massive Atomic Diversity", "slab": {"atoms": 112, "thickness_A": 24.4, "surface_cell": {"a": 7.06, "b": 17.55, "gamma": 90.0}}}, "values": {"surface_energy_J_per_m2": 0.18, "ionisation_energy_eV": 5.69, "electron_affinity_eV": 1.84, "ionisation_energy_hse06_eV": 5.22, "electron_affinity_hse06_eV": 2.12, "gap_at_face_eV": 3.85, "tensile_surface_stress_averaged_over_directions_N_per_m": 0.0, "outer_atoms_move_out_from_slab_middle_A": {"Rb": -0.24, "Cl": 0.0}, "moment_within_spheres_of_topmost_atoms_μB": {"W": 1.76}, "their_moment_within_spheres_in_the_crystal_μB": {"W": 1.76}}, "ground_state": {"method": "r²SCAN+U+rVV10", "program": "dft", "energy_above_hull_meV_per_atom": 0, "magnetic_order": "antiferromagnetic"}, "notes_on_the_results": {"notes": ["Those differ slightly, which adds to the error of any difference between the runs, and can by itself fail a check.", "The values leave out spin–orbit coupling, which takes the crystal's gap from 3.85 to 3.68 eV, and can move both band edges.", "The remaining notes are on the crystal's structure and ground state.", "The crystal's relaxation began in space group P6_3/m with 28 atoms in the primitive cell, and ended within 0.03 Å of the higher symmetry of space group P6_3/mmc.", "The lowest calculated mixture of competing phases rests on the fitted energy of W, with which that metal's compounds are usually off by 0.1 eV for each of its atoms, and seldom by over 0.3. Alloys and other metal-rich compounds of W are left out in r²SCAN+U+rVV10, and one of them might lower the mixture.", "A U works against bonds between atoms of Mo or W, and favours moments in their place. In this crystal, atoms of Mo or W have moments, and their polyhedra share edges or faces. Not all such neighbours really bond. But if these do, their moments, their couplings and the gap may be false, and a form with shorter bonds may be more stable.", "The ground state's band edges weren't searched for again with spin–orbit coupling, so its gap with that may be too wide.", "The gap in r²SCAN+U+rVV10 may be too narrow, but a U on Mo or W can also open a gap in a crystal that is really a metal."]}, "run_times": {"this_property": ["The learned potential PET-OMat, first guess at the structure, which DFT may not use (56 atoms): 14 s on 4 vCPUs (AMD EPYC).", "The learned potential PET-OMat, screening and relaxations of candidate slabs, 5 runs: from 10 s (at most 96 atoms) to 13 min (at most 200 atoms, 7 faces) on 16 vCPUs (AMD EPYC), summing to 23 min.", "r²SCAN+U+rVV10 relaxation in a fixed cell, 6 runs (spin-polarised, cell with vacuum): from 67 s (56 atoms, 6 k-points, 6 steps) to 7.9 min (168 atoms, 2 k-points, 5 steps) on 16 vCPUs (AMD EPYC), summing to 18 min.", "r²SCAN+U+rVV10 single point, 12 runs (spin-polarised): from 20 s (56 atoms, 2 k-points, cell with vacuum) to 5.8 min (168 atoms, 4 k-points, cell with vacuum) on 16 vCPUs (AMD EPYC), summing to 20 min.", "r²SCAN+U+rVV10 single point with band energies, 5 runs (spin-polarised): from 19 s (56 atoms, 4 k-points, bands at 1 k-point) to 12 min (168 atoms, 4 k-points, bands at 10 k-points, cell with vacuum) on 16 vCPUs (AMD EPYC), summing to 25 min.", "HSE06 single point with band energies (56 atoms, 4 k-points, bands at 3 k-points, spin-polarised): 2.5 min on 32 vCPUs (AMD EPYC).", "PBEsol+U single point (56 atoms, 2 k-points, spin-polarised): 30 s on 4 vCPUs (AMD EPYC).", "HSE06 single point (56 atoms, 4 k-points, spin-polarised): 10 min on 32 vCPUs (AMD EPYC).", "HSE06 single point, 3 runs (spin-polarised, cell with vacuum): from 1.9 min (56 atoms, 2 k-points) to 6.2 min (112 atoms, 1 k-point) on 16 vCPUs (AMD EPYC), summing to 12 min.", "Together these used 33 vCPU-hours.", "These runs were for 3 cuts of its faces together."]}}